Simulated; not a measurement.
{"formula": "Zn4TeSe3", "space_group": "P-43m", "property": "a calculation that gave no result", "of": {"calculation": "a search for hops corrected by DFT", "settings": {"ion": "Se", "by": "vacancy", "directions": 1}}, "method": {"name": "a search for hops corrected by DFT, for the crystal as relaxed in r²SCAN+rVV10", "program": "UPET 0.3.1, and the DFT code"}, "notes": ["The remaining notes are on the crystal's structure and ground state.", "The gap in r²SCAN+rVV10 is typically 20 to 30% too narrow, by our tests.", "With spin–orbit coupling a gap in r²SCAN+rVV10 is usually too narrow, so it needn't be nearer the real one than the gap without."], "structure": {"cell": {"a": 5.754}, "sites": [["Zn", "4e", 0.2591, 0.2591, 0.2591], ["Te", "1a", 0, 0, 0], ["Se", "3c", 0, 0.5, 0.5]], "relaxed_in": "r²SCAN+rVV10", "starting_structure": "an ordered model of a disordered alloy, made by putting other elements into a structure from the Materials Project or the Crystallography Open Database and relaxing it with the learned potential PET-OMat"}, "ground_state": {"method": "r²SCAN+rVV10", "program": "dft", "energy_above_hull_meV_per_atom": 20, "magnetic_order": "none"}, "notes_on_the_results": {"notes": ["No barrier is given for Se by vacancies, since DFT moves the vacancy's atoms so far from the learned potential's places that it may be another one. The search ran in the learned potential PET-MAD, in a supercell of 64 atoms that repeats every 11.5 Å, with the crystal's lattice held. The vacancy is made by removing Se²⁻, against a uniform background charge. Energies are counted from the vacancy's lowest form, and the potential's values, in the same supercell, are in brackets. Those come from structures that the potential relaxed and DFT didn't. The hop calculated in r²SCAN+rVV10 is one of 4.07 Å along ⟨110⟩, with its saddle at 1.44 eV (1.84). The potential's own energies, on structures that it relaxed and DFT didn't, give 1.84 eV in this supercell. Taken as they stand, DFT's give a path in all three directions at 1.44 eV. That figure fails a check, so it may be far off, and doesn't count as a value. The potential's own figures are also in doubt, since the top of a hop that may decide the barrier changes from 1.84 to 1.27 eV between supercells of 64 and 256 atoms. So large a fall of the potential's barrier probably isn't an effect of the cell's size. In 16 of 18 such falls that we tested, the saddle had slid off as it was relaxed again in the larger cell. Within one search, any second potential only recalculates the energies, with no atom moved, and its figures aren't given here."]}, "run_times": {"this_calculation": ["The learned potential PET-MAD, relaxations and nudged elastic bands for a vacancy's hops (63 atoms, at least 1 path, minima and saddles relaxed again with 255 atoms): 2.2 min on 16 vCPUs (Intel Xeon).", "The learned potential PET-MAD, finite-difference Hessian to precondition DFT's steps, 2 runs (63 atoms): 45 s each on 4 vCPUs (AMD EPYC).", "r²SCAN+rVV10 single point, 13 runs (63 atoms, 1 k-point, charged cell): 26 to 38 s each on 4 vCPUs (AMD EPYC), summing to 6.8 min.", "Together these used 68 vCPU-minutes."]}}